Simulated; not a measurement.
{"formula": "NaZnGaBr4", "space_group": "P2_1/m", "property": "effective masses", "method": {"name": "r²SCAN+rVV10 without spin–orbit coupling or phonons, as the bare bands' conductivity masses, averaged over each edge's carriers at 300 K", "program": "The DFT code and BoltzTraP2 26.3.1", "known_error": "In our tests against HSE06 with spin–orbit coupling, r²SCAN's mean masses were 8% off for the electrons of 12 semiconductors and 13% off for the holes of nine, which were mostly too light."}, "notes": ["A carrier's mass is the harmonic mean over directions.", "The distance to the next band is the least at one k-point, among the states within 0.1 eV of the edge.", "Coordinates of k are in the reciprocal axes of the conventional cell.", "The remaining notes are on the crystal's structure and ground state.", "The gap of a halide in r²SCAN+rVV10 is typically 25 to 35% too narrow, by our tests."], "values": {"electron_mass_mₑ": 0.64, "electron_masses_by_direction_mₑ": {"at 3° from c": 0.41, "along b": 0.65, "at 3° from the normal to the bc plane": 1.4}, "electron_density_of_states_mass_mₑ": 1.0, "effective_density_of_conduction_states_at_300_K_per_cm3": 2.7e+19, "conduction_bottom_at": "near k = (0.34, 0, −0.01)", "distance_to_the_next_conduction_band_eV": 0.15, "hole_mass_mₑ": 1.1, "hole_masses_by_direction_mₑ": {"at 7° from c": 0.65, "at 7° from the normal to the bc plane": 1.3, "along b": 2.0}, "hole_density_of_states_mass_mₑ": 1.8, "effective_density_of_valence_states_at_300_K_per_cm3": 5.9e+19, "valence_top_at": "near k = (0, 0.27, 0.49)", "distance_to_the_next_valence_band_eV": 0.02}, "structure": {"cell": {"a": 6.948, "b": 7.258, "c": 8.222, "beta": 107.19}, "sites": [["Na", "2e", 0.2295, 0.25, 0.0639], ["Zn", "2e", 0.7642, 0.25, 0.1901], ["Ga", "2e", 0.231, 0.25, 0.5697], ["Br", "2e", 0.5688, 0.25, 0.3832], ["Br", "2e", 0.5554, 0.25, 0.8993], ["Br", "4f", 0.002, 0.0055, 0.7616]], "relaxed_in": "r²SCAN+rVV10", "starting_structure": "a calculated one from the Alexandria database"}, "ground_state": {"method": "r²SCAN+rVV10", "program": "dft", "energy_above_hull_meV_per_atom": 78, "magnetic_order": "none"}, "run_times": {"this_property": ["r²SCAN+rVV10 single point with band energies, 6 runs (14 atoms, 24 k-points): from 12 s (bands at 48 k-points) to 25 s (bands at 284 k-points) on 16 vCPUs (Intel Xeon), summing to 99 s.", "r²SCAN+rVV10 single point with band energies (14 atoms, 24 k-points, bands at 2 k-points): 10 s on 4 vCPUs (Intel Xeon).", "BoltzTraP2, band interpolation and Boltzmann transport (14 atoms, 4 bands, 596 irreducible k-points): 22 s on 4 vCPUs (AMD EPYC).", "Together these used 29 vCPU-minutes."]}}